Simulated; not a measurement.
{"property": "how strain changes a point defect's energies", "host": "zinc-blende CdTe", "formula": "CdTe", "defect": "Cr on a site of Cd", "symbol": "Cr_Cd", "method": "Plane-wave PAW DFT, in a supercell of 256 sites with one k-point away from Γ, Gaussian smearing of 0.01 eV and no symmetry, at 0 K and without vibrations, dispersion or spin–orbit coupling. Each charge starts from its own lowest site, structure and spin, which a search of many sites, rebonded shapes and random moves had found in r²SCAN and HSE06, without strain. HSE06 relaxed the atoms to 0.005 eV/Å without strain, and to 0.01 at each strain of the series. DD-r²SCAN and r²SCAN each moved the atoms again, without strain. Each method has its own lattice and elastic constants, and its cutoff's middle is 390 eV in HSE06, 570 eV in DD-r²SCAN and 570 eV in r²SCAN. DD-r²SCAN is a dielectric-dependent global hybrid on r²SCAN, whose 13.3% of exact exchange is the inverse of r²SCAN's optical permittivity. Each relaxed cell was searched for lower electronic states, with an open shell's net spin held. A strained one starts from the unstrained structure and magnetic order, so another form may come lower under strain. Dipoles come from the stress less the perfect supercell's, averaged over the defect's own symmetry. Charged formation energies have Kumagai and Oba's correction, with r²SCAN's static permittivity and its slope in the strain. Their dipoles take the band edge's own slope, in place of the program's estimated offset.", "known_error": "Against measurements, and as a share of their mean size, HSE06 missed the volumes of 12 dopants in Si, Ge, GaAs and diamond by 20% on average, the pressure shifts of 16 levels in Si, Ge, GaAs and InP by 19%, and the traceless dipoles of 6 defects in Si and diamond by 26%, with every clear sign right. Most of those levels' shifts are largely the band's own. No other host was checked, and so no oxide or nitride.", "definitions": "Strain and stress are positive in tension. The conventional cell's a lies along x and its b in the plane of x and y, and tensors are listed as xx, yy, zz, yz, xz and xy. The elastic dipole is minus the formation energy's slope in the strain, with the atoms' chemical potentials fixed. The relaxation volume is that energy's slope in the pressure, where 1 Å³ is 6.24 meV/GPa. It's the crystal's change of volume at a fixed number of sites. An atom's listed neighbours are only its nearest, and may leave out bonds that are over about a tenth longer. A charged defect's values depend on where its electrons go, and have the Fermi level tied to the valence band's top unless they name the conduction band. Where a strain splits either edge, dipoles and slopes take its mean, while the series takes the highest valence state and the lowest conduction one. Under biaxial strain the crystal is a film on the named plane with a free face, and under uniaxial stress a bar along the named direction with free sides, both by linear elasticity. Slopes are for the printed orientation under each equivalent plane or direction. The series takes at each sign the one that lowers the energy most, as if the defect could turn. Each charge is oriented and turned by itself, so the difference of two charges' printed slopes needn't be a level's.", "notes": [], "host_crystal": {"space_group": "F-43m", "a_b_c_Å": {"HSE06": [6.564, 6.564, 6.564], "DD-r²SCAN": [6.542, 6.542, 6.542], "r²SCAN": [6.557, 6.557, 6.557]}, "volume_per_atom_Å3": {"HSE06": 35.35, "DD-r²SCAN": 34.99, "r²SCAN": 35.25}, "bulk_modulus_GPa": {"HSE06": 40, "DD-r²SCAN": 42, "r²SCAN": 40}, "elastic_constants_in_HSE06_GPa": {"C11": 52, "C12": 33, "C44": 20}, "band_gap_eV": {"HSE06": 1.5, "DD-r²SCAN": 1.83, "r²SCAN": 1.17}, "gap_under_pressure_meV_per_GPa": {"HSE06": 86.0, "DD-r²SCAN": 83.1, "r²SCAN": 79.6}, "dipole_to_add_per_unit_charge_for_the_conduction_band_in_HSE06_eV": [3.4, 3.4, 3.4, 0.0, 0.0, 0.0]}, "states": [{"charge": 1, "net_spin_μB": 3, "structure_in_HSE06": {"point_group_within_0.04_Å": "mm2", "in_words": "One Cr has 4 Te at 2.69 to 2.70 Å, and lies on a site of Cd, which in the perfect crystal has 4 neighbours at a mean 2.84 Å. The largest moments, in μB, are 3.56 on Cr, -0.13 on Te and -0.13 on Te.", "nearest_atoms_Å": ["Cr 0.00 0.00 0.00", "Te -1.64 -1.36 -1.64", "Te 1.64 -1.36 1.64", "Te 1.52 1.64 -1.52", "Te -1.52 1.64 1.52"]}, "Bader_charges_and_volumes_in_HSE06": "Cr +1.03 e and 16.9 Å³; the perfect host's Cd +0.63 e and 24.9 Å³; the perfect host's Te -0.63 e and 45.7 Å³", "elastic_dipole_eV": {"HSE06": [-1.1, -2.7, -1.1, 0.0, 2.0, 0.0], "DD-r²SCAN": [-1.2, -2.7, -1.2, 0.0, 2.0, 0.0], "r²SCAN": [-1.5, -3.0, -1.5, 0.0, 1.9, 0.0]}, "relaxation_volume_Å3": {"HSE06": -6.7, "DD-r²SCAN": -6.4, "r²SCAN": -8.1}, "relaxation_volume_with_the_Fermi_level_at_the_conduction_band_Å3": {"HSE06": 7.1, "DD-r²SCAN": 6.9, "r²SCAN": 4.7}, "slopes_of_the_formation_energy": {"meV_per_%_of_biaxial_strain": {"(0 0 1), (1 0 0)": {"HSE06": 24, "DD-r²SCAN": 23, "r²SCAN": 25}, "(0 1 0)": {"HSE06": -12, "DD-r²SCAN": -13, "r²SCAN": -10}}, "meV_per_%_of_strain_under_uniaxial_stress": {"[1 1 0], [1 -1 0], [0 1 1], [0 1 -1]": {"HSE06": 12, "DD-r²SCAN": 12, "r²SCAN": 12}, "[1 0 -1]": {"HSE06": 14, "DD-r²SCAN": 13, "r²SCAN": 14}, "[1 0 1]": {"HSE06": -26, "DD-r²SCAN": -26, "r²SCAN": -24}}}}, {"charge": 0, "net_spin_μB": 4, "structure_in_HSE06": {"point_group_within_0.04_Å": "-42m", "in_words": "One Cr has 4 Te at 2.76 Å, and lies on a site of Cd, which in the perfect crystal has 4 neighbours at a mean 2.84 Å. The largest moments, in μB, are 3.85 on Cr.", "nearest_atoms_Å": ["Cr 0.00 0.00 0.00", "Te -1.64 -1.64 -1.51", "Te 1.64 1.64 -1.50", "Te 1.64 -1.64 1.50", "Te -1.64 1.64 1.50"]}, "Bader_charges_and_volumes_in_HSE06": "Cr +1.01 e and 18.1 Å³", "elastic_dipole_eV": {"HSE06": [-1.0, -1.0, -3.6, 0.0, 0.0, 0.0], "DD-r²SCAN": [-1.0, -1.0, -3.7, 0.0, 0.0, 0.0], "r²SCAN": [-1.4, -1.4, -4.2, 0.0, 0.0, 0.0]}, "relaxation_volume_Å3": {"HSE06": -7.6, "DD-r²SCAN": -7.4, "r²SCAN": -9.2}, "slopes_of_the_formation_energy": {"meV_per_%_of_biaxial_strain": {"(0 0 1)": {"HSE06": -27, "DD-r²SCAN": -30, "r²SCAN": -28}, "(0 1 0), (1 0 0)": {"HSE06": 33, "DD-r²SCAN": 34, "r²SCAN": 37}}, "meV_per_%_of_strain_under_uniaxial_stress": {"[1 1 0], [1 -1 0]": {"HSE06": -13, "DD-r²SCAN": -15, "r²SCAN": -14}, "[1 0 -1], [0 1 1], [0 1 -1], [1 0 1]": {"HSE06": 17, "DD-r²SCAN": 17, "r²SCAN": 19}}}}, {"charge": -1, "net_spin_μB": 5, "structure_in_HSE06": {"point_group_within_0.04_Å": "-43m", "in_words": "One Cr has 4 Te at 2.78 Å, and lies on a site of Cd, which in the perfect crystal has 4 neighbours at a mean 2.84 Å. The largest moments, in μB, are 4.43 on Cr.", "nearest_atoms_Å": ["Cr 0.00 0.00 0.00", "Te -1.60 -1.61 -1.61", "Te 1.61 1.60 -1.61", "Te 1.61 -1.61 1.60", "Te -1.61 1.60 1.60"]}, "Bader_charges_and_volumes_in_HSE06": "Cr +0.66 e and 20.7 Å³", "elastic_dipole_eV": {"HSE06": [-2.0, -2.0, -2.0, 0.0, 0.0, 0.0], "DD-r²SCAN": [-2.1, -2.1, -2.1, 0.0, 0.0, 0.0], "r²SCAN": [-2.2, -2.2, -2.2, 0.0, 0.0, 0.0]}, "relaxation_volume_Å3": {"HSE06": -8.0, "DD-r²SCAN": -8.0, "r²SCAN": -8.8}, "relaxation_volume_with_the_Fermi_level_at_the_conduction_band_Å3": {"HSE06": -21.8, "DD-r²SCAN": -21.3, "r²SCAN": -21.5}, "slopes_of_the_formation_energy": {"meV_per_%_of_biaxial_strain": {"(0 0 1), (0 1 0), (1 0 0)": {"HSE06": 14, "DD-r²SCAN": 14, "r²SCAN": 14}}, "meV_per_%_of_strain_under_uniaxial_stress": {"[1 1 0], [1 -1 0], [1 0 -1], [0 1 1], [0 1 -1], [1 0 1]": {"HSE06": 7, "DD-r²SCAN": 7, "r²SCAN": 7}}}}], "levels": [{"transition": "(+1/0)", "above_the_valence_band_eV": {"HSE06": 0.03, "DD-r²SCAN": 0.22, "r²SCAN": 0.19}, "growth_of_its_distance_from_the_valence_band_meV_per_GPa": {"HSE06": -6, "DD-r²SCAN": -6, "r²SCAN": -7}, "growth_of_its_distance_from_the_conduction_band_meV_per_GPa": {"HSE06": 91, "DD-r²SCAN": 89, "r²SCAN": 87}}, {"transition": "(0/-1)", "above_the_valence_band_eV": {"HSE06": 1.36, "DD-r²SCAN": 1.45, "r²SCAN": 1.08}, "growth_of_its_distance_from_the_valence_band_meV_per_GPa": {"HSE06": -3, "DD-r²SCAN": -3, "r²SCAN": 3}, "growth_of_its_distance_from_the_conduction_band_meV_per_GPa": {"HSE06": 89, "DD-r²SCAN": 87, "r²SCAN": 77}}], "agreement_of_the_methods": "Each of the defect's volumes and slopes has 3 methods. Of the 18 that aren't close to zero, they agree on every sign, and their range is a median 9% of the largest size. They agree on the order of the charges' volumes.", "series_in_HSE06": {"hydrostatic_pressure": {"volume_change_%": [-1.5, 0.0, 1.5], "pressure_GPa": [0.61, 0.0, -0.57], "band_gap_eV": [1.552, 1.501, 1.45], "charge_+1": {"change_in_formation_energy_meV": [-26, 0, 23], "the_same_at_the_conduction_band_meV": [26, 0, -27], "mean_distance_from_Cr_to_its_4_nearest_Te_Å": [2.682, 2.695, 2.708]}, "charge_0": {"change_in_formation_energy_meV": [-29, 0, 27], "mean_distance_from_Cr_to_its_4_nearest_Te_Å": [2.749, 2.763, 2.777]}, "charge_-1": {"change_in_formation_energy_meV": [-31, 0, 28], "mean_distance_from_Cr_to_its_4_nearest_Te_Å": [2.765, 2.781, 2.799]}, "(+1/0)_above_the_valence_band_eV": [0.025, 0.028, 0.032], "(0/-1)_above_the_valence_band_eV": [1.354, 1.356, 1.357]}, "biaxial_strain_on_(0 0 1)_unless_another_is_named": {"strain_%": [-2.0, -1.0, 0.0, 1.0, 2.0], "stress_GPa": [-0.88, -0.43, 0.0, 0.41, 0.79], "volume_change_per_unit_strain": 0.7, "band_gap_eV": [1.487, 1.497, 1.501, 1.427, 1.356], "rise_of_the_valence_top_beyond_its_mean_slope_meV": [56, 27, 0, 48, 92], "what_spin–orbit_coupling_would_add_to_that_rise_meV": [2, 1, 0, -23, -43], "charge_+1": {"plane": ["(0 0 1)", "(0 0 1)", null, "(0 1 0)", "(0 1 0)"], "change_in_formation_energy_meV": [-51, -17, 0, 35, 65], "the_same_at_the_conduction_band_meV": [-65, -20, 0, -38, -80], "mean_distance_from_Cr_to_its_4_nearest_Te_Å": [2.683, 2.689, 2.695, 2.701, 2.707]}, "charge_0": {"plane": ["(0 1 0)", "(0 1 0)", null, "(0 0 1)", "(0 0 1)"], "change_in_formation_energy_meV": [-71, -34, 0, -27, -54], "mean_distance_from_Cr_to_its_4_nearest_Te_Å": [2.747, 2.755, 2.763, 2.768, 2.774]}, "charge_-1": {"change_in_formation_energy_meV": [-89, -42, 0, -36, -69], "mean_distance_from_Cr_to_its_4_nearest_Te_Å": [2.767, 2.774, 2.781, 2.79, 2.8]}, "(+1/0)_above_the_valence_band_eV": [0.009, 0.011, 0.028, -0.034, -0.09], "notes": ["At +1% and +2%, (+1/0) lies in the valence band, so the charge +1 isn't stable in the gap there, though the supercell holds it."], "(0/-1)_above_the_valence_band_eV": [1.338, 1.349, 1.356, 1.348, 1.341]}, "uniaxial_stress_along_[1 1 0]_unless_another_is_named": {"strain_%": [-1.0, 0.0, 1.0], "stress_GPa": [-0.42, 0.0, 0.41], "volume_change_per_unit_strain": 0.35, "band_gap_eV": [1.472, 1.501, 1.464], "rise_of_the_valence_top_beyond_its_mean_slope_meV": [40, 0, 24], "what_spin–orbit_coupling_would_add_to_that_rise_meV": [-18, 0, -5], "charge_+1": {"direction": ["[1 0 -1]", null, "[1 0 1]"], "change_in_formation_energy_meV": [25, 0, -2], "the_same_at_the_conduction_band_meV": [-4, 0, -39], "mean_distance_from_Cr_to_its_4_nearest_Te_Å": [2.693, 2.695, 2.698]}, "charge_0": {"direction": ["[1 0 -1]", null, "[1 1 0]"], "change_in_formation_energy_meV": [-19, 0, -14], "mean_distance_from_Cr_to_its_4_nearest_Te_Å": [2.759, 2.763, 2.766]}, "charge_-1": {"change_in_formation_energy_meV": [-47, 0, -18], "mean_distance_from_Cr_to_its_4_nearest_Te_Å": [2.778, 2.781, 2.786]}, "(+1/0)_above_the_valence_band_eV": [-0.015, 0.028, 0.017], "notes": ["At -1%, (+1/0) lies in the valence band, so the charge +1 isn't stable in the gap there, though the supercell holds it."], "(0/-1)_above_the_valence_band_eV": [1.328, 1.356, 1.353]}}, "run_times": ["HSE06 relaxation and search for lower states of the perfect supercell, in the DFT code (256 atoms): 171 s on one H100.", "HSE06 relaxation and search for lower states, in the DFT code, 3 runs (256 atoms): 173 to 435 s each on one H100.", "HSE06 relaxations and searches for lower states under strain of the perfect supercell, in the DFT code, 6 runs (256 atoms): 313 to 651 s each on one H100.", "HSE06 relaxations and searches for lower states under strain, in the DFT code, 3 runs (256 atoms): 1,280 to 2,290 s each on one H100.", "DD-r²SCAN relaxation and search for lower states of the perfect supercell, in the DFT code (256 atoms): 334 s on one H200.", "DD-r²SCAN relaxation and search for lower states, in the DFT code, 3 runs (256 atoms): 422 to 879 s each on one H100.", "r²SCAN relaxation and search for lower states of the perfect supercell, in the DFT code (256 atoms): 602 s on 32 vCPUs (AMD EPYC).", "r²SCAN relaxation and search for lower states, in the DFT code, 3 runs (256 atoms): 1,971 to 3,323 s each on 32 vCPUs (AMD EPYC 9755, Intel Xeon 6975P-C)."]}